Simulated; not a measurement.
{"formula": "Hf2Fe3Ru", "space_group": "P6_3/mmc", "property": "magnetocrystalline anisotropy and orbital moments", "method": {"name": "r²SCAN with spin–orbit coupling, in the projected form, by second variation, summed by tetrahedra, without the spins' canting", "program": "dft", "known_error": "On 20 ferromagnetic metals in our tests, given their measured structures and orders, it had the measured easy direction for 16 and the anisotropy constant within a factor of two for 10, but another order can reverse its sign. r²SCAN has no unique form for spins that can tilt. On 60 random magnets with small cells, in the DFT code but with smearing, older PAW data and coarser k-meshes, the spin–orbit part in its multicollinear form, which we trust less, differed from the projected form's by a median of 21%, and had the other sign for 6."}, "notes": ["The anisotropy field is 2K/M, the magnetic hardness is √(K/μ₀M²), and the bound on the energy product is for a coercivity as large as that field.", "With so heavy an element, second variation can be a third off a self-consistent result.", "The anisotropy is for 0 K, and includes the dipolar energy. We haven't tested the orbital moments against measurements.", "The remaining notes are on the crystal's structure and ground state.", "r²SCAN puts the magnetic metals Cr, Fe and Co too low in energy beside many of their compounds, so one that has been made can seem unstable, most of all where that element is among its competing phases.", "r²SCAN can give a metal moments that are too large, or that the real one lacks, and can choose the wrong order."], "values": {"anisotropy_constant_MJ_per_m3": 2.44, "anisotropy_energy_meV_per_magnetic_atom": 0.45, "easy_axis": "c", "direction_is_clear_of_the_k_point_error": true, "anisotropy_field_T": 7.7, "magnetic_hardness_parameter": 2.19, "bound_on_the_energy_product_kJ_per_m3": 127, "spin_magnetisation_T": 0.8, "orbital_moments_μB": {"spins along c": {"Hf": -0.04, "Fe": 0.054, "Ru": 0.051}, "spins along a": {"Hf": -0.037, "Fe": 0.069, "Ru": 0.008}}}, "structure": {"cell": {"a": 4.979, "c": 8.347}, "sites": [["Hf", "4f", "1/3", "2/3", 0.0625], ["Fe", "6h", 0.8296, 0.6592, 0.25], ["Ru", "2a", 0, 0, 0]], "relaxed_in": "r²SCAN", "starting_structure": "a calculated one from the Alexandria database"}, "ground_state": {"method": "r²SCAN", "program": "dft", "energy_above_hull_meV_per_atom": 110, "magnetic_order": "ferromagnetic"}, "notes_on_the_results": {"notes": ["Spin–orbit coupling is added to the collinear state by second variation. In r²SCAN the spin moments within atomic spheres are Hf −0.45, Fe 2.54, Ru 0.48 μB. The magnetic atoms are taken to be those of Fe.", "The easy axis is c. Spins at right angles to it, along a, cost 0.45 meV per magnetic atom more, so K = 2.44 MJ/m³, to within about 0.10 from the k-points and how they are summed.", "In meV per magnetic atom, the energy along a less that along c is made of +0.52 from spin–orbit coupling in second variation with smearing, −0.01 from removing the smearing and −0.05 from the dipolar fields between the atoms (without a sample's shape). Half the change in each element's spin–orbit energy is Hf +0.63, Fe −0.03, Ru −0.08. That splits what two elements cause together equally between them, and would add up to the first part if second order were exact.", "Orbital moments are means over a site's atoms, projected on orthogonalised (Löwdin) atomic orbitals, in second variation, and positive where parallel to the atom's spin.", "The dipolar part is summed over the spin density of the run without spin–orbit coupling. It leaves out each atom's field on itself, taking an atom to be all the points that lie nearest to it.", "In its projected form, r²SCAN sees the spin density only along the direction that is being tested, so a tilt of the spins away from that direction has no exchange field. Symmetry lets the spins cant when they lie along some of these directions. The projected form leaves out the energy of that canting, which can exceed the whole anisotropy, and reverse its sign.", "The finest k-mesh has 2,560 points. The directions' energies are summed on it by tetrahedra, which have no smearing but converge more slowly with the k-mesh. The density, the spin and orbital moments and the elements' shares have a Gaussian smearing of 0.1 eV. The PAW data and the cutoff, of 561 eV, are the defaults of the DFT code."]}, "run_times": {"this_property": ["r²SCAN single point (12 atoms, 320 k-points, spin-polarised): 36 s on 4 vCPUs (Intel Xeon).", "NumPy and SciPy, dipolar sum over the spin density: 7 s on 4 vCPUs (Intel Xeon).", "r²SCAN single point with force-theorem magnetic anisotropy, continued from the converged state (12 atoms, 320 k-points, 2,560-point k-mesh for the non-self-consistent bands, spin-polarised): 4.0 min on 4 vCPUs (Intel Xeon).", "Together these used 19 vCPU-minutes."]}}